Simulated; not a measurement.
{"formula": "Li3NbO4", "space_group": "I4/mmm", "property": "spin–orbit splittings at the band edges", "method": {"name": "r²SCAN with spin–orbit coupling", "program": "dft", "known_error": "In our tests on 11 semiconductors with no atom heavier than tellurium, r²SCAN's split-off energies were typically 5% under the measured ones (in Carrier and Wei, arXiv:cond-mat/0403409), while its gaps are usually too narrow, and its spin splittings have had only one test against measurement (Sakano et al., arXiv:1205.3005)."}, "notes": ["The bands, and so the gap, were made self-consistent with spin–orbit coupling, with no atom moved.", "The crystal has an inversion, which with time reversal keeps every level twofold, so no band's spins are split.", "Coordinates of k are in the reciprocal axes of the conventional cell.", "The remaining notes are on the crystal's structure and ground state.", "The gap in r²SCAN is typically 20 to 30% too narrow, by our tests."], "structure": {"cell": {"a": 4.106, "c": 8.456}, "sites": [["Li", "2a", 0, 0, 0], ["Li", "4d", 0, 0.5, 0.25], ["Nb", "2b", 0, 0, 0.5], ["O", "4c", 0, 0.5, 0], ["O", "4e", 0, 0, 0.2741]], "relaxed_in": "r²SCAN", "starting_structure": "a calculated one from the Materials Project"}, "values": {"r²SCAN_gap_without_the_coupling_eV": 1.66, "r²SCAN_gap_with_the_coupling_eV": 1.66, "valence_top_at": "near k = (0.5, 0.5, 0.25)", "conduction_bottom_at": "Γ", "valence_spin_splitting_meV": 0, "valence_spin_splitting_coefficient_α_eV_Å": 0, "conduction_spin_splitting_meV": 0, "conduction_spin_splitting_coefficient_α_eV_Å": 0}, "ground_state": {"method": "r²SCAN", "program": "dft", "energy_above_hull_meV_per_atom": 62, "magnetic_order": "none"}, "notes_on_the_results": {"notes": ["Without the coupling, neither edge is a threefold level that lies clear of the other bands, so no split-off energy is given.", "The remaining notes are on the crystal's structure and ground state.", "The crystal lies 62 meV per atom above another structure of this formula, a measured one (COD 2009724) in space group I-43m."]}, "run_times": {"this_property": ["r²SCAN+SOC single point with band energies (8 atoms, 128 k-points, with a search for the band edges over many further k-points): 8 s on 16 vCPUs (AMD EPYC)."]}}